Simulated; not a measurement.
{"formula": "Rb2CrBrCl3", "space_group": "Aea2", "property": "orbital make-up of the electronic states", "method": {"name": "r²SCAN+U+rVV10 (U = 1 eV on Cr), with Löwdin's projections of the states", "program": "our DFT code", "known_error": "In our tests on eleven compounds of Cr to Ni, VASP's U, which acts on other orbitals than our DFT code's, gave the d states 1 to 9 points more of the valence edge, in one made the lowest empty state another band's, and moved the d states' centre up by up to 0.4 eV and the anion's p down by up to 0.6 in the five where those were compared, while another choice of orbitals often changes a share by 10 to 60% of itself."}, "notes": ["Our DFT code projects the states on free atoms' orbitals, made orthogonal by Löwdin's method, and our own script averages over energy, so counts and shares are approximate.", "A shell's centre is the mean energy of the middle 80% of its filled states, over all its element's atoms, and its marks are the means around their 10% and 90% points. Its count includes its share of the bonds, so a formally empty shell has one too.", "Energies are from the valence-band top, and states are counted down to −17 eV. A shell may have gaps between its marks, so its centre is a mean and needn't be a level. Weight in a distant band can pull a mark far out, and the centre too.", "The U lowers the filled states of the shell that it acts on and raises the empty ones, so these figures depend on its size.", "The shares of the highest filled and the lowest empty state are means over any states that are degenerate with them. Those within 0.3 eV can differ, since a flatter band nearby can outweigh that state.", "The rest of the states lies in shells that aren't named, such as most elements' outer s, or in no orbital, as between the atoms. Most metals' empty p shells aren't projected on, so their neighbours' counts and shares take in part of that weight.", "These states are calculated without spin–orbit coupling, which would split Br 4p and Rb 4p.", "The remaining notes are on the crystal's structure and ground state.", "In our tests on five chlorides and bromides, the gap in r²SCAN with a U was up to 1.5 eV too narrow.", "r²SCAN+U+rVV10 can choose the wrong magnetic order, or give one to a crystal that really has none."], "caution": "The crystal's structure or ground state is in some doubt; see the notes after the results.", "structure": {"cell": {"a": 7.157, "b": 7.157, "c": 16.132}, "sites": [["Rb", "4a", 0, 0, 0], ["Rb", "4a", 0, 0, 0.2749], ["Cr", "4a", 0, 0, 0.6317], ["Br", "4a", 0, 0, 0.7937], ["Cl", "4a", 0, 0, 0.4808], ["Cl", "8b", 0.2358, 0.2358, 0.6339]], "relaxed_in": "r²SCAN+U+rVV10 (U = 1 eV on Cr)", "starting_structure": "a calculated one from the Materials Project"}, "values": {"filled_shells": {"Rb 4p": {"electrons_per_atom": 6.0, "centre_eV": -10.99, "lower_mark_eV": -11.1, "upper_mark_eV": -10.9}, "Cr 3d": {"electrons_per_atom": 4.6, "centre_eV": -2.15, "lower_mark_eV": -4.8, "upper_mark_eV": -0.5}, "Br 4p": {"electrons_per_atom": 5.7, "centre_eV": -3.02, "lower_mark_eV": -4.2, "upper_mark_eV": -2.4}, "Cl 3p": {"electrons_per_atom": 5.7, "centre_eV": -3.79, "lower_mark_eV": -5.2, "upper_mark_eV": -2.6}}, "shares_within_0.3_eV_of_the_valence_band_top_percent": {"Cr 3d": 71, "Cl 3p": 18, "Br 4p": 3, "the rest": 8}, "shares_within_0.3_eV_of_the_conduction_band_bottom_percent": {"Cr 3d": 68, "Cl 3p": 18, "Br 4p": 7, "the rest": 7}, "shares_of_the_highest_filled_state_percent": {"Cr 3d": 69, "Cl 3p": 21, "Br 4p": 4, "the rest": 7}, "shares_of_the_lowest_empty_state_percent": {"Cr 3d": 70, "Cl 3p": 16, "Br 4p": 6, "the rest": 9}, "other_spins_edge_below_the_valence_band_top_eV": 2.34, "other_spins_edge_above_the_conduction_band_bottom_eV": 1.88, "top_and_bottom_have_opposite_spins": false}, "ground_state": {"method": "r²SCAN+U+rVV10", "program": "our DFT code", "energy_above_hull_meV_per_atom": 2, "magnetic_order": "ferromagnetic", "kind_of_order_is_decided_in_this_method": false}, "notes_on_the_results": {"notes": ["The highest energy at which Rb 4p holds most of the states is −10.88 eV, and the next band begins 4.45 eV above that.", "The remaining notes are on the crystal's structure and ground state.", "The magnetic order is undecided, since the lowest states are too close to rank with confidence.", "The gap depends on the order: in r²SCAN+U+rVV10 and on the same k-points, another state, with opposed spins and no net moment, has a gap that is 0.05 eV wider.", "The electrons with a U may settle in several states, and this is the lowest that a search found in this cell."]}, "run_times": {"this_property": ["Our DFT code, r²SCAN+U+rVV10 single point with density of states (14 atoms, 4×4×4 k-mesh, 648-point k-mesh for the density of states, spin-polarised): 2.7 min on 16 vCPUs (Intel Xeon)."]}}